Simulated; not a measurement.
{"formula": "SnIr2Se5", "space_group": "P2/m", "property": "Bader charges", "method": {"name": "r²SCAN+rVV10, with Bader's analysis of the density", "program": "our DFT code", "known_error": "In our tests on over 100 crystals, our DFT code's and VASP's mean charges of an element differed by 0.01 e in the median, and by about 0.3 e at most, in perchlorates, where our DFT code's match a calculation with all the electrons."}, "notes": ["Sites are numbered by element in the order of the structure's list, and are given only where an element's atoms differ by 0.05 e or more.", "A Bader charge is not an oxidation state: in a salt it's usually smaller, and in an alloy it also counts how the atoms share the space.", "Our own script averages the atoms' charges, and gives any maximum of the density on a bond between two like atoms of a non-metal or metalloid to those atoms.", "The values leave out spin–orbit coupling."], "caution": "The crystal's structure or ground state is in some doubt; see the notes after the results.", "structure": {"cell": {"a": 7.687, "b": 3.765, "c": 12.606, "beta": 101.98}, "sites": [["Sn", "2m", 0.1663, 0, 0.3406], ["Ir", "2m", 0.2495, 0, 0.149], ["Ir", "2n", 0.2548, 0.5, 0.8486], ["Se", "2m", 0.1861, 0, 0.7129], ["Se", "2m", 0.3349, 0, 0.9727], ["Se", "2n", 0.0434, 0.5, 0.1051], ["Se", "2n", 0.2477, 0.5, 0.4754], ["Se", "2n", 0.4616, 0.5, 0.2211]], "relaxed_in": "r²SCAN+rVV10", "starting_structure": "a calculated one from the Materials Project"}, "values": {"mean_charges_e": {"Sn": 1.11, "Ir": 0.11, "Se": -0.27}, "charges_of_unlike_sites_e": {"Ir1": -0.01, "Ir2": 0.23, "Se1": -0.36, "Se2": -0.03, "Se3": -0.09, "Se4": -0.65, "Se5": -0.21}, "mean_basin_volumes_Å3": {"Sn": 20.1, "Ir": 18.0, "Se": 24.4}}, "ground_state": {"method": "r²SCAN+rVV10", "program": "our DFT code", "energy_above_hull_meV_per_atom": 0, "magnetic_order": "none"}, "notes_on_the_results": {"notes": ["The remaining notes are on the crystal's structure and ground state.", "At its size, the gap in r²SCAN+rVV10 is typically 20 to 40% too narrow, by our tests, and can be under half the real one."]}, "run_times": {"this_property": ["Our DFT code, r²SCAN+rVV10 single point with Bader charges (16 atoms, 120 k-points): 23 s on 16 vCPUs (AMD EPYC)."]}}